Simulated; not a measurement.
{"formula": "Fe3Zn2", "space_group": "P-1", "property": "Bader charges", "method": {"name": "r²SCAN, with Bader's analysis of the density", "program": "our DFT code", "known_error": "In our tests on over 100 crystals, our DFT code's and VASP's mean charges of an element differed by 0.01 e in the median, and by about 0.3 e at most, in perchlorates, where our DFT code's match a calculation with all the electrons."}, "notes": ["A Bader charge is not an oxidation state: in a salt it's usually smaller, and in an alloy it also counts how the atoms share the space.", "Our own script averages the atoms' charges, and gives any maximum of the density on a bond between two like atoms of a non-metal or metalloid to those atoms.", "Electrons between the atoms, as in an electride, count as an atom's unless the density has a maximum there.", "The remaining notes are on the crystal's structure and ground state.", "r²SCAN puts the magnetic metals Cr, Fe and Co too low in energy beside many of their compounds, so one that has been made can seem unstable, most of all where that element is among its competing phases.", "r²SCAN can give a metal moments that are too large, or that the real one lacks, and can choose the wrong order."], "structure": {"cell": {"a": 4.841, "b": 4.907, "c": 5.77, "alpha": 72.87, "beta": 72.57, "gamma": 84.54}, "sites": [["Fe", "2i", 0.0885, 0.2082, 0.0499], ["Fe", "2i", 0.3006, 0.5868, 0.1416], ["Fe", "2i", 0.3045, 0.5885, 0.6651], ["Zn", "2i", 0.0972, 0.2024, 0.5505], ["Zn", "2i", 0.4993, 0.0104, 0.7551]], "relaxed_in": "r²SCAN", "starting_structure": "a calculated one from the Alexandria database"}, "values": {"mean_charges_e": {"Fe": 0.05, "Zn": -0.07}, "mean_basin_volumes_Å3": {"Fe": 12.2, "Zn": 12.9}}, "ground_state": {"method": "r²SCAN", "program": "our DFT code", "energy_above_hull_meV_per_atom": 43, "magnetic_order": "ferromagnetic"}, "run_times": {"this_property": ["Our DFT code, r²SCAN single point with Bader charges (10 atoms, 700 k-points, spin-polarised): 65 s on 16 vCPUs (AMD EPYC)."]}}